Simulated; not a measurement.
{"formula": "RbOH·3H2O", "space_group": "P2_1/c", "property": "refractive index and optical absorption", "method": {"name": "r²SCAN+rVV10 by independent particles, moved to HSE06's gap, without excitons, local fields, phonons or spin–orbit coupling", "program": "dft", "known_error": "In our tests on 54 crystals with direct gaps over 1.2 eV, it missed the refractive index measured below the gap by 3% on average, while Abbe numbers were about a quarter too high, and absorption near the edge was often only half the measured."}, "notes": ["Local fields would lower the index and the absorption most for light polarised perpendicular to its chains.", "The onsets share the error of HSE06's gap. In our tests on 19 crystals other than halides to which it gave over 6 eV, HSE06 missed the measured gap, mostly an edge of absorption, by 0.65 eV on average, and was usually too narrow.", "The remaining notes are on the crystal's structure and ground state.", "The gap in r²SCAN+rVV10 is typically 20 to 30% too narrow, by our tests."], "caution": "The crystal's structure or ground state is in some doubt; see the notes after the results.", "values": {"refractive_index_at_long_wavelengths": 1.48, "electronic_permittivity": 2.18, "refractive_index_at_589_nm": 1.49, "refractive_index_at_589_nm_by_polarisation": {"along b": 1.48, "at 12° from a": 1.48, "at 46° from c": 1.5}, "birefringence_at_long_wavelengths": 0.015, "birefringence_at_589_nm": 0.015, "abbe_number": 76, "onset_of_direct_absorption_at_1_per_μm_eV": 6.69, "onset_above_band_gap_eV": 0.27, "onset_of_direct_absorption_at_10_per_μm_eV": 7.73, "direct_absorption_at_589_nm_per_μm": 0, "efficiency_of_an_ideal_solar_cell_0.5_μm_thick_by_direct_absorption_percent": 0.0}, "structure": {"cell": {"a": 7.993, "b": 5.637, "c": 12.22, "beta": 123.58}, "sites": [["Rb", "4e", 0.1702, 0.1535, 0.2429], ["O", "4e", 0.0335, 0.7044, 0.1158], ["O", "4e", 0.2643, 0.6894, 0.4235], ["O", "4e", 0.309, 0.4488, 0.1015], ["O", "4e", 0.4894, 0.0524, 0.1516], ["H", "4e", 0.0929, 0.1611, 0.4677], ["H", "4e", 0.1383, 0.6211, 0.1111], ["H", "4e", 0.3249, 0.5546, 0.0453], ["H", "4e", 0.3316, 0.6058, 0.5083], ["H", "4e", 0.3447, 0.6429, 0.3882], ["H", "4e", 0.421, 0.286, 0.6311], ["H", "4e", 0.4405, 0.5237, 0.2511]], "relaxed_in": "r²SCAN+rVV10", "starting_structure": "a guess, made by putting other elements into another crystal's structure, and relaxing or resizing it with learned potentials"}, "ground_state": {"method": "r²SCAN+rVV10", "program": "dft", "energy_above_hull_meV_per_atom": 5, "magnetic_order": "none"}, "notes_on_the_results": {"notes": ["Every transition is moved up by 1.21 eV, which makes the least direct gap 6.43 eV, as in HSE06. That is also its band gap.", "The transition across r²SCAN+rVV10's least direct gap, at Γ, is forbidden or nearly so: its Kane energy 2|p|²/m is under 0.01 eV. The first transition at that point whose mean Kane energy is 1 eV or more lies 1.07 eV higher.", "Some polarisation reaches 1 per μm at 6.59 eV, and at 6.91 eV all of them do, a spread of 0.32 eV. The first polarisation lies nearly perpendicular to the bc plane and the last at 12° from c, 74° apart.", "Up to 13 eV, the mean ε₂, smoothed by 0.1 eV, has a peak of 1.5 at 10.8 eV.", "The remaining notes are on the crystal's structure and ground state.", "The crystal's relaxation moved far from the starting structure."]}, "run_times": {"this_property": ["HSE06 single point with band energies (48 atoms, 18 k-points, bands at 7 k-points): 14 s on 16 vCPUs (AMD EPYC).", "r²SCAN+rVV10 single point with independent-particle optics (48 atoms, 36 k-points, 194 bands, k·p interpolation between the k-points): 36 s on 16 vCPUs (AMD EPYC).", "r²SCAN+rVV10 single point with independent-particle optics (48 atoms, 36 k-points, 1 k-point for the optics, 77 empty bands): 19 s on 16 vCPUs (AMD EPYC).", "Together these used 18 vCPU-minutes."]}}